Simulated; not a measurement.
{"formula": "KH4F5", "space_group": "I4_1/a", "property": "quasiparticle band gap", "method": {"name": "G₀W₀ from r²SCAN, without phonons or spin–orbit coupling", "program": "dft", "known_error": "In our tests on 11 crystals to which it gave over 7 eV, G₀W₀ from r²SCAN missed the measured band gap by 0.45 eV on average and by up to 0.9, and was too wide in all five oxides and too narrow in three of four fluorides."}, "notes": ["Excitons absorb light below this gap: in our calculations on halides by 0.1 eV in a network with a narrow gap, as in PbI₂, and by 0.5 to 2.3 eV where the gap is wide or the complexes are separate, as in NaCl, LiF and Cs₂TiBr₆.", "The DFT code gives the quasiparticle levels, and our own scripts extrapolate them in plane waves and k-points and interpolate them onto a denser mesh of k-points.", "Coordinates of k are in the reciprocal axes of the conventional cell."], "caution": "Some of these results are doubtful; see the notes after them.", "structure": {"origin_choice": 2, "cell": {"a": 6.215, "c": 12.791}, "sites": [["K", "4a", 0, 0.25, 0.125], ["H", "16f", 0.1218, 0.0961, 0.6885], ["F", "4b", 0, 0.25, 0.625], ["F", "16f", 0.2045, 0.4927, 0.2714]], "relaxed_in": "r²SCAN", "starting_structure": "a measured one from the Crystallography Open Database"}, "values": {"band_gap_eV": 13.31, "gap_type": "indirect, but nearly direct", "valence_top_at": "near k = (0.2, 0.2, 0)", "conduction_bottom_at": "Γ", "least_direct_gap_eV": 13.34, "least_direct_gap_at": "Γ", "numerical_error_eV": 0.16, "quasiparticle_weight_at_valence_top": 0.84, "quasiparticle_weight_at_conduction_bottom": 0.92, "gap_between_the_same_states_in_r²SCAN_eV": 8.53, "gap_between_the_same_states_with_bare_exchange_eV": 19.8}, "ground_state": {"method": "r²SCAN", "program": "dft", "energy_above_hull_meV_per_atom": 0, "band_gap_eV": 8.49, "magnetic_order": "none"}, "notes_on_the_results": {"notes": ["At their nearest, the two edges' k-points lie 0.29 Å⁻¹ apart.", "Other k-points, in another valley or along a flat band, lie so near an edge in energy that whether the gap is direct is too close to tell. Taken at face value, the valence band is 0.01 eV lower at a point near k = (0.4, 0, 0) than at a point near k = (0.2, 0.2, 0).", "In r²SCAN the valence-band top is at the zone-boundary point k = (0, 0, 1), where G₀W₀'s band is too near its own top to tell which is higher.", "On 32 k-points, with the screening and the empty bands cut off at 100 eV, G₀W₀'s gap is an unconverged 12.50 eV. Extrapolating the mesh, from 16 and 32 points, changes that by 0.00 eV. Extrapolating the basis, by runs with harder PAW files and cutoffs of up to 260 eV on a coarser mesh, and by a remainder that is fitted to higher cutoffs in small cells, changes it by +0.82 eV. An edge lies between the mesh's points, where the correction is interpolated. The numerical error is about ±0.16 eV, mostly from the basis.", "Leaving out phonons usually makes so wide a gap wider than the real one, but G₀W₀ itself can fall short here, and the two errors then partly cancel: against measured gaps with the phonons' narrowing removed, G₀W₀ from r²SCAN was 0.3 eV too narrow in MgO and 0.9 in LiF.", "The remaining notes are on the crystal's structure and ground state.", "Its volume ends 8% smaller than in the measured structure from which it began, which is beyond the usual error."]}, "run_times": {"this_property": ["G₀W₀@r²SCAN quasiparticle energies with their ground state, 4 runs (20 atoms): from 12 s (4 k-points, 609 bands, 100 eV screening cutoff) to 55 s (4 k-points, 1,237 bands, 165 eV screening cutoff) on 4 vCPUs (AMD EPYC), summing to 1.9 min.", "G₀W₀@r²SCAN quasiparticle energies with their ground state, 2 runs (20 atoms): 15 s (32 k-points, 609 bands, 100 eV screening cutoff) and 54 s (4 k-points, 2,400 bands, 260 eV screening cutoff) on 16 vCPUs (AMD EPYC).", "r²SCAN single point with band energies (20 atoms, 36 k-points, bands at 5 k-points): 6 s on 4 vCPUs (Intel Xeon).", "Together these used 26 vCPU-minutes."]}}